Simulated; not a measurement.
{"formula": "Sc5AuGa4", "space_group": "P4/mmm", "property": "electric field gradients and quadrupole couplings", "method": {"name": "r²SCAN", "program": "dft", "known_error": "These runs use's own PAW data, which differ from the ground state's."}, "notes": ["The gradients are for atoms at rest. Vzz is the tensor's principal value of largest size. A coupling is the size of eQVzz/h, for the isotope's tabulated quadrupole moment Q (Stone, IAEA, INDC(NDS)-0833, 2021). A site's number counts its element's sites in the structure's order.", "Spin–orbit coupling is left out, which can move the gradients at and beside Au. In our tests it moved some heavy elements' by next to nothing, and Bi's in Bi₂Se₃ by over half."], "caution": "Some of these results are doubtful; see the notes after them.", "structure": {"cell": {"a": 3.366, "c": 16.62}, "sites": [["Sc", "1a", 0, 0, 0], ["Sc", "2g", 0, 0, 0.1985], ["Sc", "2g", 0, 0, 0.3984], ["Au", "1d", 0.5, 0.5, 0.5], ["Ga", "2h", 0.5, 0.5, 0.099], ["Ga", "2h", 0.5, 0.5, 0.2976]], "relaxed_in": "r²SCAN", "starting_structure": "a calculated one from the Alexandria database"}, "values": {"sites": {"Sc1": {"Vzz_1e21_V_per_m2": -0.07, "asymmetry": 0.0, "isotope": "45Sc", "quadrupole_coupling_size_MHz": 0.37, "highest_NQR_line_MHz": 0.079}, "Sc2": {"Vzz_1e21_V_per_m2": 0.05, "asymmetry": 0.0, "isotope": "45Sc", "quadrupole_coupling_size_MHz": 0.24, "highest_NQR_line_MHz": 0.052}, "Sc3": {"Vzz_1e21_V_per_m2": 0.15, "asymmetry": 0.0, "isotope": "45Sc", "quadrupole_coupling_size_MHz": 0.803, "highest_NQR_line_MHz": 0.172}, "Au": {"Vzz_1e21_V_per_m2": -0.71, "asymmetry": 0.0, "Vzz_axis": "along c", "isotope": "197Au", "quadrupole_coupling_size_MHz": 9.43, "highest_NQR_line_MHz": 4.71}, "Ga1": {"Vzz_1e21_V_per_m2": 0.58, "asymmetry": 0.0, "isotope": "69Ga", "quadrupole_coupling_size_MHz": 2.4, "highest_NQR_line_MHz": 1.2}, "Ga2": {"Vzz_1e21_V_per_m2": -0.32, "asymmetry": 0.0, "isotope": "69Ga", "quadrupole_coupling_size_MHz": 1.31, "highest_NQR_line_MHz": 0.655}}}, "ground_state": {"method": "r²SCAN", "program": "dft", "energy_above_hull_meV_per_atom": 42, "magnetic_order": "none"}, "notes_on_the_results": {"notes": ["At Au, a coarser mesh of k-points changes the gradient by 14%.", "By Löwdin's projections in the DFT code, Au's d orbitals hold 9.58 electrons, and dxy + dx²−y² − (dxz + dyz)/2 − dz² is +0.01, with z along the axis of Vzz. These counts move charge from anions to cations, so they compare only between sites with like neighbours, and to about 0.03 electron. A positive imbalance makes Vzz more positive, but uneven p orbitals, which aren't counted, often outweigh it.", "The gradient at Au is less sure than the known error says. Those of linear gold(I) were 11 to 38% too small, and those of square-planar gold(III) up to 1.9 mm/s off, most of all where the measured one is near zero.", "At Sc1, Sc2, Sc3, Ga1 and Ga2, a coarser mesh of k-points may change the gradient by up to a quarter, or by 0.04 × 10²¹ V/m² where it is small."]}, "run_times": {"this_property": ["r²SCAN single point with electric field gradients (10 atoms, 2,166 k-points): 82 s on 4 vCPUs (Intel Xeon).", "r²SCAN single point with electric field gradients on a coarser k-mesh as a check (10 atoms, 968 k-points): 32 s on 4 vCPUs (Intel Xeon).", "r²SCAN single point (10 atoms, 484 k-points): 23 s on 4 vCPUs (AMD EPYC).", "Together these used 9.1 vCPU-minutes."]}}